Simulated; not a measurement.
{"formula": "Zr6CoRh5", "space_group": "Immm", "property": "electric field gradients and quadrupole couplings", "method": {"name": "r²SCAN", "program": "dft", "known_error": "In our tests on 74 crystals, none a known magnet or with a U, 83 quadrupole couplings lay typically 10% from the measured ones, but small ones can be far off, and in four salts with nearly degenerate d orbitals Fe's Mössbauer splittings were mostly 1.6 to 3 times too large."}, "notes": ["The gradients are for atoms at rest. Vzz is the tensor's principal value of largest size. A coupling is the size of eQVzz/h, for the isotope's tabulated quadrupole moment Q (Stone, IAEA, INDC(NDS)-0833, 2021). A site's number counts its element's sites in the structure's order.", "The gradients are those of the magnetic state, whose order, uneven filling of the orbitals or slight distortion can give a site a gradient or an asymmetry that the structure's symmetry forbids. Where it makes a site's atoms differ, the largest is given. An NQR line leaves out the hyperfine field of that order, which would split it.", "The remaining notes are on the crystal's structure and ground state.", "r²SCAN puts the magnetic metals Cr, Fe and Co too low in energy beside many of their compounds, so one that has been made can seem unstable, most of all where that element is among its competing phases.", "r²SCAN can give a metal moments that are too large, or that the real one lacks, and can choose the wrong order."], "caution": "Some of these results are doubtful; see the notes after them.", "values": {"sites": {"Zr1": {"Vzz_1e21_V_per_m2": -0.9, "asymmetry": 0.09, "isotope": "91Zr", "quadrupole_coupling_size_MHz": 3.85, "highest_NQR_line_MHz": 1.15}, "Zr2": {"Vzz_1e21_V_per_m2": 1.04, "asymmetry": 0.41, "isotope": "91Zr", "quadrupole_coupling_size_MHz": 4.42, "highest_NQR_line_MHz": 1.29}, "Co": {"Vzz_1e21_V_per_m2": 0.16, "asymmetry": 0.96, "Vzz_axis": "along c", "isotope": "59Co", "quadrupole_coupling_size_MHz": 1.6, "highest_NQR_line_MHz": 0.31}, "Rh1": {"Vzz_1e21_V_per_m2": -4.63, "asymmetry": 0.13}, "Rh2": {"Vzz_1e21_V_per_m2": 2.09, "asymmetry": 0.19}, "Rh3": {"Vzz_1e21_V_per_m2": 0.72, "asymmetry": 0.23}}}, "structure": {"cell": {"a": 4.623, "b": 6.51, "c": 13.992}, "sites": [["Zr", "4g", 0, 0.2492, 0], ["Zr", "8l", 0, 0.2502, 0.3351], ["Co", "2b", 0, 0.5, 0.5], ["Rh", "2c", 0.5, 0.5, 0], ["Rh", "4i", 0, 0, 0.1613], ["Rh", "4j", 0.5, 0, 0.3262]], "relaxed_in": "r²SCAN", "starting_structure": "a calculated one from the Alexandria database"}, "ground_state": {"method": "r²SCAN", "program": "dft", "energy_above_hull_meV_per_atom": 63, "magnetic_order": "antiferromagnetic"}, "notes_on_the_results": {"notes": ["At Co, a coarser mesh of k-points changes the gradient by 17%.", "By Löwdin's projections, Co's d orbitals hold 7.74 electrons, and dxy + dx²−y² − (dxz + dyz)/2 − dz² is 0.00, with z along the axis of Vzz. These counts move charge from anions to cations, so they compare only between sites with like neighbours, and to about 0.03 electron. A positive imbalance makes Vzz more positive, but uneven p orbitals, which aren't counted, often outweigh it.", "At Zr1, Zr2, Rh1, Rh2 and Rh3, a coarser mesh of k-points may change the gradient by up to a quarter, or by 0.04 × 10²¹ V/m² where it is small.", "Where the asymmetry is near 1, Vzz's sign and axis say little."]}, "run_times": {"this_property": ["r²SCAN single point with electric field gradients, 2 runs (24 atoms, spin-polarised): 54 s (216 k-points) and 2.0 min (420 k-points) on 16 vCPUs (AMD EPYC).", "r²SCAN single point (24 atoms, 240 k-points, spin-polarised): 1.8 min on 16 vCPUs (Intel Xeon).", "Together these used 74 vCPU-minutes."]}}